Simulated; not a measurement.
{"material": "amorphous Sc₂O₃", "defect": "Ga in place of Sc", "method": "These results are calculated by density functional theory, in the hybrid HSE06 unless a key names another functional. The film is modelled by 6 periodic cells, with no surface, which were chosen from 11 for a low energy and a wide gap. First the learned potential PET-MAD-S 1.6 quenched them from the melt at about 300 K/ps, with springs to keep hot anions from pairing. r²SCAN then aged each by keeping whichever of over 100 local disturbances lowered it, and r²SCAN+rVV10 relaxed it to zero stress. Plain r²SCAN then relaxed its atoms once more. Each site is a random Sc atom of a cell. The film only relaxes about the defect, and isn't melted or annealed with it, so an impurity that was there during growth may be bonded otherwise. Our plane-wave PAW DFT code relaxed each charge at fixed volume and spin, first in r²SCAN (500 eV) from distorted starts and from the neighbouring charges' structures, and then in HSE06 (450 eV) from the best of those, at Γ. Spin–orbit coupling and zero-point motion are left out. Charged cells have Kumagai and Oba's correction, and vertical levels that of Gake et al., both in our own code, with the film's dielectric constants from perturbation theory in r²SCAN, at Γ in one to three of its cells.", "known_error": "In our tests, mostly on vacancies, H and main-group guests in oxides and nitrides, a site's thermodynamic level in HSE06 moved by 0.05 eV in VASP at the same structures (root mean square), by 0.2 in a cell four times as large, and by 0.2 with 60% more starts, which moved a mean of six sites by 0.1. Most hardly moved, and a few by 1 eV or more. Those starts moved HSE06's vertical levels by 0.4 eV, and formation energies in both HSE06 and r²SCAN by 0.2, apart from two sites in Si₃N₄. Where we compared them, HSE06's gaps of such cells lay from about 1.5 eV under measured ones (SiO₂ and AlN) to about 1 over (Nb₂O₅), so whether a level near an edge is in a real film's gap isn't settled.", "check_against_measurements": "In HSE06, eleven vertical levels in amorphous oxides were 0.9 eV from measured absorption, photoemission and detrapping energies (root mean square), which misses our bar of 0.6, though an absorption also has the attraction that these leave out. The error in a change was 1.2 eV, against 2.1 for predicting none. HSE06's thermodynamic levels in two silicate glasses failed against redox potentials in melts: under 80% of pairs were in order, and changes were worse than predicting none. A melt compensates each charge and these cells don't, and the errors follow the defect's charge, by about 1 eV for each unit.", "definitions": "A level is the Fermi level at which two relaxed charges are equal in energy, whatever barrier lies between them. A vertical level keeps the atoms of its first charge, and has no attraction between electron and hole. Each method's edges are its own highest filled and lowest empty levels of the same cell with nothing added. They can be tail states, and they and the film's own traps can lie on the miscoordinated atoms that a fast quench leaves. U is the level at which a charge gains an electron less that at which it loses one. It is given only at sites where every carrier is on or beside the defect, and the spin on the Ga changes in both steps with no bond between anions made or broken, so its mean needn't be the difference of the mean levels. A carrier counts as spread if under about half of it lies in a sphere of 15 atoms' volume. So small a cell can't hold a shallow, hydrogen-like state. A state with no unpaired electron is spin-restricted. Each method has its own state of each charge, which is the lowest that it found, except that one with a spread carrier has to be 0.7 eV lower to count, and one with a carrier trapped elsewhere 0.5 eV. Charges that weren't tried can be lower, as the film itself can trap further carriers. A bond is any contact within 0.45 Å of the covalent radii's sum that no third atom bridges at over 80°. Formation energies have the Fermi level at the method's own valence edge, and exchange atoms with α-Ga and hcp Sc. They leave out what the glass itself gained, where undoing the defect shows a gain. If the Ga held all the change, its formal valence would be the charge plus 3. An atom's spin or share is that in its Voronoi cell.", "charges_tried": ["+1", "0", "−1", "−2"], "site": "2 of 6", "place_angstrom": [5.4, 2.01, 3.08], "bonds_of_the_Sc_that_was_there_in_r2scan": "O at 2.00, O at 2.07, O at 2.12, O at 2.15, O at 2.24, O at 2.66 Å", "the_host_cells_atoms_by_number_of_bonds_in_r2scan": {"O": {"3": 11, "4": 45, "5": 7}, "Sc": {"5": 8, "6": 30, "7": 4}}, "structure_before_relaxing_made_from_the_r2scan_host": {"lattice_angstrom": [[10.679, -0.24, -0.028], [-0.235, 10.701, 0.098], [-0.025, 0.101, 10.913]], "positions_angstrom": {"O1": [5.92, 8.95, 7.25], "O2": [6.5, 0.96, 1.56], "O3": [4.73, 3.15, 10.09], "O4": [3.81, 9.25, 5.46], "O5": [9.81, 4.94, 9.51], "O6": [1.84, 2.61, 9.66], "O7": [7.62, 6.35, 4.8], "O8": [2.94, 4.02, 7.15], "O9": [4.9, 6.62, 2.49], "O10": [10.43, 7.69, 9.77], "O11": [0.27, 3.4, 7.5], "O12": [9.78, 7.19, 1.46], "O13": [8.66, 9.43, 6.65], "O14": [5.4, 3.87, 2.18], "O15": [4.37, 1.11, 4.86], "O16": [0.79, 4.89, 5.34], "O17": [3.0, 8.47, 8.51], "O18": [10.64, 4.6, 1.45], "O19": [6.37, 9.04, 4.39], "O20": [2.04, 5.55, 9.33], "O21": [6.69, 1.15, 6.98], "O22": [1.56, 1.5, 5.84], "O23": [7.28, 8.79, 1.49], "O24": [6.85, 0.42, 9.81], "O25": [7.48, 5.99, 2.14], "O26": [5.34, 8.42, 10.46], "O27": [2.29, 5.14, 2.94], "O28": [6.1, 3.7, 5.0], "O29": [8.24, 4.05, 6.85], "O30": [1.29, 0.36, 8.32], "O31": [7.5, 6.68, 7.44], "O32": [1.8, 9.59, 10.68], "O33": [0.9, 9.57, 5.97], "O34": [9.41, 0.89, 8.47], "O35": [2.54, 3.85, 0.85], "O36": [9.06, 3.63, 4.31], "O37": [9.48, 1.37, 5.72], "O38": [9.7, -0.19, 11.23], "O39": [3.92, 1.31, 7.78], "O40": [8.08, 3.59, 1.12], "O41": [8.03, 8.69, 9.21], "O42": [1.45, 1.08, 0.92], "O43": [2.27, 7.43, 3.95], "O44": [7.36, 2.96, 9.67], "O45": [1.53, 10.26, 3.21], "O46": [9.19, 9.48, 3.32], "O47": [4.82, 6.32, 5.17], "O48": [4.97, 6.29, 7.97], "O49": [2.33, 6.69, 6.5], "O50": [10.19, 6.74, 4.07], "O51": [10.32, 6.41, 6.93], "O52": [7.57, 6.5, 10.36], "O53": [10.01, 2.49, 10.49], "O54": [8.98, 1.26, 2.2], "O55": [6.88, 1.05, 4.25], "O56": [2.14, 6.92, 0.93], "O57": [3.67, 1.61, 2.14], "O58": [4.33, 9.41, 2.17], "O59": [0.57, 2.4, 3.29], "O60": [5.45, 3.69, 7.64], "O61": [4.99, 5.65, 10.79], "O62": [4.11, 0.42, 10.58], "O63": [3.42, 3.53, 4.47], "Sc64": [9.56, 3.13, 2.46], "Sc65": [4.39, 2.8, 6.05], "Sc66": [9.19, 6.71, 8.6], "Sc67": [9.34, 5.32, 5.41], "Sc68": [2.61, 10.26, 1.5], "Sc69": [2.02, 2.23, 7.72], "Sc70": [4.03, 4.77, 8.87], "Sc71": [3.97, 7.75, 6.91], "Sc72": [6.36, 5.16, 6.64], "Sc73": [5.76, 1.93, 8.77], "Sc74": [3.26, 2.12, 0.15], "Sc75": [9.01, 8.55, 0.05], "Sc76": [5.55, 10.08, 0.5], "Sc77": [1.72, 7.7, 9.99], "Sc78": [8.94, 5.42, 0.62], "Sc79": [-0.39, 10.89, 6.84], "Sc80": [1.17, 5.24, 7.44], "Sc81": [2.37, 3.09, 2.8], "Sc82": [7.77, 2.39, 5.55], "Sc83": [7.61, 10.4, 8.22], "Sc84": [6.18, 7.11, 0.94], "Sc85": [0.82, 4.22, 10.56], "Sc86": [7.37, 8.13, 5.98], "Sc87": [0.87, 7.71, 5.48], "Sc88": [8.61, 7.55, 3.05], "Sc89": [3.53, 5.56, 1.33], "Sc90": [5.51, 10.53, 5.68], "Sc91": [6.29, 7.58, 8.94], "Sc92": [2.85, 10.33, 9.07], "Sc93": [9.14, 3.12, 8.57], "Sc94": [0.04, 0.42, 2.34], "Sc95": [6.23, 3.95, 0.29], "Sc96": [0.89, 6.57, 2.48], "Sc97": [4.29, 8.16, 3.73], "Sc98": [7.44, 10.43, 3.02], "Sc99": [6.1, 5.31, 3.58], "Sc100": [2.54, -0.04, 4.89], "Sc101": [2.83, 5.45, 4.86], "Sc102": [0.22, 2.91, 5.29], "Sc103": [8.21, 1.5, 0.21], "Sc104": [0.36, 1.0, 10.06], "Ga105": [5.4, 2.01, 3.08]}}, "gap_in_hse06_ev": 5.66, "gap_in_r2scan_ev": 4.41, "levels": [{"charges": "+1/0", "above_valence_edge_in_hse06_ev": 0.82, "below_conduction_edge_in_hse06_ev": 4.84, "above_valence_edge_in_r2scan_ev": 0.23, "notes_on_hse06": ["Here a carrier lies mainly on the film's atoms beyond the defect's first neighbours at charge +1, in a trap that the film has anyway or that the defect made."]}, {"charges": "0/−1", "above_valence_edge_in_hse06_ev": 5.13, "below_conduction_edge_in_hse06_ev": 0.54, "above_valence_edge_in_r2scan_ev": 4.3}, {"charges": "−1/−2", "above_valence_edge_in_hse06_ev": 4.38, "below_conduction_edge_in_hse06_ev": 1.28, "above_valence_edge_in_r2scan_ev": 3.64}, {"charges": "0/−2", "above_valence_edge_in_hse06_ev": 4.75, "below_conduction_edge_in_hse06_ev": 0.91, "above_valence_edge_in_r2scan_ev": 3.97}], "vertical_levels": [{"from_charge": "−1", "to_charge": "0", "above_valence_edge_in_hse06_ev": 3.08, "below_conduction_edge_in_hse06_ev": 2.58}, {"from_charge": "−1", "to_charge": "−2", "above_valence_edge_in_hse06_ev": 5.65, "below_conduction_edge_in_hse06_ev": 0.02}, {"from_charge": "−2", "to_charge": "−1", "above_valence_edge_in_hse06_ev": 2.95, "below_conduction_edge_in_hse06_ev": 2.72}], "u_by_charge_in_hse06_ev": {"−1": -0.74}, "states_in_hse06": [{"charge": "+1", "unpaired_electrons": 1, "carriers": "some trapped elsewhere in the film", "lowest_of_the_charges_tried_at_fermi_levels": "below 0.82 eV", "formation_energy_in_r2scan_ev": 4.41, "correction_included_in_hse06_ev": 0.04, "bonds_of_the_added_Ga": "O at 1.86, O at 1.87, O at 1.90, O at 1.91 Å", "atoms_with_most_spin": [{"atom": "O43", "spin": 0.61, "from_the_added_atom_angstrom": 6.2, "bonds": "Sc at 2.25, Sc at 2.27, Sc at 2.28, Sc at 2.31 Å"}, {"atom": "O27", "spin": 0.34, "from_the_added_atom_angstrom": 4.7, "bonds": "Sc at 2.05, Sc at 2.09, Sc at 2.09, Sc at 2.27 Å"}], "other_minima": [{"uncorrected_energy_over_this_in_hse06_ev": 0.24, "unpaired_electrons": 1}], "unpaired_electrons_tried_in_either_method": [1], "starts": {"HSE06": 3, "r²SCAN": 9}, "largest_force_ev_per_angstrom": 0.021, "relaxed_positions_of_atoms_that_moved_over_0.15_angstrom": {"O14": [5.6, 3.71, 2.25], "O15": [4.17, 1.06, 5.14], "O27": [2.32, 5.32, 3.01], "O28": [6.11, 3.84, 5.13], "O43": [2.32, 7.31, 3.85], "O55": [6.64, 1.18, 4.09], "Sc97": [4.47, 8.15, 3.73], "Ga105": [5.56, 1.9, 2.71]}}, {"charge": "0", "unpaired_electrons": 0, "lowest_of_the_charges_tried_at_fermi_levels": "above 0.82 eV and below 4.75 eV", "formation_energy_in_r2scan_ev": 4.64, "bonds_of_the_added_Ga": "O at 1.86, O at 1.87, O at 1.89, O at 1.91 Å", "unpaired_electrons_tried_in_either_method": [0], "starts": {"HSE06": 1, "r²SCAN": 8}, "largest_force_ev_per_angstrom": 0.046, "relaxed_positions_of_atoms_that_moved_over_0.15_angstrom": {"O14": [5.58, 3.74, 2.25], "O15": [4.18, 1.1, 5.14], "O28": [6.11, 3.88, 5.14], "O39": [3.9, 1.29, 7.94], "O55": [6.64, 1.23, 4.09], "Ga105": [5.54, 1.92, 2.71]}}, {"charge": "−1", "unpaired_electrons": 1, "carriers": "on or beside the defect", "formation_energy_in_r2scan_ev": 8.95, "correction_included_in_hse06_ev": 0.13, "bonds_of_the_added_Ga": "O at 1.91, O at 1.98, O at 2.02 Å", "atoms_with_most_spin": [{"atom": "Ga105", "spin": 0.51}], "unpaired_electrons_tried_in_either_method": [1], "starts": {"HSE06": 2, "r²SCAN": 12}, "largest_force_ev_per_angstrom": 0.042, "relaxed_positions_of_atoms_that_moved_over_0.15_angstrom": {"O14": [5.34, 4.01, 2.02], "O15": [4.26, 1.06, 5.18], "O28": [6.14, 3.85, 5.09], "O39": [3.9, 1.3, 7.98], "O52": [7.48, 6.36, 10.37], "O55": [6.95, 0.93, 4.36], "Sc95": [6.27, 4.09, 0.15], "Ga105": [5.48, 2.11, 2.68]}}, {"charge": "−2", "unpaired_electrons": 0, "carriers": "on or beside the defect", "lowest_of_the_charges_tried_at_fermi_levels": "above 4.75 eV", "formation_energy_in_r2scan_ev": 12.58, "correction_included_in_hse06_ev": 0.44, "bonds_of_the_added_Ga": "O at 2.05, O at 2.28, O at 2.30 Å", "other_minima": [{"uncorrected_energy_over_this_in_hse06_ev": 0.94, "unpaired_electrons": 2, "carriers": "some trapped elsewhere in the film"}], "unpaired_electrons_tried_in_either_method": [0, 2], "starts": {"HSE06": 3, "r²SCAN": 18}, "largest_force_ev_per_angstrom": 0.049, "relaxed_positions_of_atoms_that_moved_over_0.15_angstrom": {"O2": [6.7, 0.77, 1.45], "O14": [5.21, 4.22, 1.93], "O15": [4.29, 1.06, 5.2], "O28": [6.13, 3.88, 5.13], "O39": [3.89, 1.3, 7.98], "O47": [4.72, 6.38, 5.04], "O52": [7.45, 6.31, 10.37], "O55": [7.1, 0.76, 4.49], "O61": [4.89, 5.75, 10.61], "Sc95": [6.23, 4.11, 0.16], "Ga105": [5.52, 2.14, 2.85]}}]}